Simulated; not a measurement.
{"film": "amorphous In–Ga oxide (In:Ga = 3:1)", "defect": "an oxygen vacancy", "series": "Oxygen vacancies in amorphous In–Ga oxide (In:Ga = 3:1), from site to site", "method": "Plane-wave PAW DFT in our DFT code, at the one k-point (¼, ¼, ¼) and at the film's own fixed lattice. r²SCAN found the structures, with the middle of a smooth cutoff at 330 eV in the searches and then at 540 eV. HSE06, DD-PBE0 and HISS are single points at those structures, at 510 eV. DD-PBE0 has 1/ε∞ = 0.255 of exact exchange, by the film's calculated ε∞, and HISS is a double range-separated hybrid. An even number of electrons was relaxed without spin, and then tested for a lower magnetic state in r²SCAN, but in the hybrids only at saddles with a narrow gap. \"HSE06, relaxed\" is no single point, but has each structure converged again in HSE06. At each charge DFT relaxed starting structures about the site, and for a full shell that stayed there a learned potential proposed more. The lowest form at the site was taken, which needn't be the lowest in the cell. Where hops were searched, it then settled, step by step, into any lower minimum that it reaches with its electrons kept, either over less than 0.2 eV or, if that minimum is no hop away, by a way no higher than its lowest hop. Values are for the settled form unless they say otherwise. A vacancy lies at that O site of the perfect film which is left over when all O are matched to those by the least movement, so it can move while trapped electrons stay on some of the same metals. An ionised one often settles at another site, and its main level then includes that move. Annealing, which wasn't done, would let an ionised one find lower sites and the glass close up further about it, and so raise its levels. A formation energy has the Fermi level at the conduction edge, counts O from ½O₂ and H from ½H₂ at rest, and has Kumagai and Oba's correction for a charge's images. A level (q/q′) is the Fermi level at which those charges tie. Levels are counted from the same method's conduction edge in the perfect cell, with its atoms at rest, so a negative one is in the gap and a positive one in the band. That edge is at Γ, from a 2×2×2 mesh. Electrons that spread over more than a quarter of the atoms are the band's, and give no value. Atoms' shares and charges, lengths and harmonic wavenumbers are r²SCAN's. A free energy adds the ideal gas and three modes for each atom that comes or goes, and no other change in the film's vibrations or edges. To see whether the glass itself had relaxed, each full shell's form was undone, with any missing O put back in the best of up to 25 holes. A form one hop away wasn't, and may include such a gain. It's the end of one of the lowest few hops, and others may end lower. In, Ga and Zn count as bonded to O within 2.65, 2.35 and 2.5 Å, and to H within 2.45, 2.2 and 2.25. A bond to O is broken or made if it passes that by 0.15 Å on both sides. Coordinates are in Å from the O, the vacant site, the H or the middle of two H.", "film's_making": "The film is modelled by 8 cubic, periodic and stoichiometric cells of 180 atoms, with no surface and no hydrogen of their own. A learned potential cooled each from a melt, at 10 K/ps from 1,900 to 700 K, at no pressure. r²SCAN relaxed the cells to zero pressure, though a cube keeps a shear stress of about 1 GPa, and aged them: it put a vacancy (neutral, and +2) or a proton at each O, or a hydride beside each metal atom, relaxed, undid that and relaxed again, and kept any form that was over 0.04 eV lower with no O–O or metal–metal bond. A wider search can still find lower ones. A sputtered or ALD film isn't made so, and its structure may differ.", "known_errors": "At 34 sites r²SCAN's search was repeated with twice the effort and another seed. Of their 60 forms, 49 kept their energy within 0.05 eV. Seven came out lower, by up to 0.4 eV (about 30% of r²SCAN's gap), and four higher, by up to 0.75. Forms in five compositions were relaxed again in cells eight times as large, in r²SCAN at the lower cutoff and with no new search. Some bare vacancies then gave their electrons to the band, and fell by 0.4 to 1.5 eV (30% of r²SCAN's gap or more), so the small cell can hold forms that a film wouldn't. They were all three neutral ones whose filled level lay within 0.3 eV of the conduction edge, three of 13 from there to 0.7, and seven of nine at +1 within 0.6, but none of 13 deeper forms. With electrons kept at the defect, 39 levels moved by 0.05 eV (root mean square; 4% of that gap), and 81 formation energies by 0.06, but 20 others, in which more than five atoms move over 0.5 Å, by 0.18 (15%). At the same structures, 16 r²SCAN levels differed in VASP by 0.04 eV, and 40 formation energies by 0.07 (root mean squares; 3 and 5% of the gap). From each method's conduction edge, 29 levels lay on average 0.57 eV higher in r²SCAN than in the RPA with G₀W₀'s edge, and 0.40 higher in HSE06 (19 and 14% of G₀W₀'s gap). DD-PBE0's and HISS's differed from the RPA's by 2 and 5% of it (root mean squares), though their gaps are 17% wider. Where the ionised vacancy barely stays at its site, how far it settles depends on the search. ", "lab_check": "We found no measured thermodynamic level or formation energy of this defect in an amorphous film, so those and their trends with composition are unchecked. In crystalline ZnO, each method makes the vacancy deep, with no stable +1 charge, as is observed. Its filled level's depth there was 32% (1.0 eV) less than its absorption peak's energy in HSE06, which misses our bar of 0.8 eV, and 9 to 11% less in DD-PBE0 and HISS. With no bar set, 53 neutral vacancies' filled levels in amorphous InGaZnO₄ were compared with the mean optical depths of states in two sorts of transistor, which were put down to vacancies only by comparison with DFT. On average HSE06's were 17 and 31% too shallow, DD-PBE0's 36 and 13% too deep, and HISS's within 15%. HSE06's gap of amorphous InGaZnO₄ is 21% under measured ones, and DD-PBE0's and HISS's are 8 to 9% over.", "cell": {"atoms": "In54 Ga18 O108", "side_Å": 13.26, "film's_density_g/cm³": 6.51}, "site": "cell 7, site 156 (In4), an O that was chosen at random, apart from its cell's others", "that_O_in_the_perfect_film": {"its_metals_(and_how_many_O_each_has)": "In at 2.08 Å (5 O), In at 2.21 Å (6 O), In at 2.23 Å (7 O), In at 2.40 Å (6 O)", "Bader_charge_e": -1.28, "electron's_potential_energy_over_the_mean_at_O_eV": 0.12, "atoms_within_3.5_Å_xyz": "O 0.00 0.00 0.00; In -0.08 -0.14 -2.07; In 1.66 -1.24 0.77; In 1.16 1.89 0.16; In -1.91 -1.41 0.34; O 0.23 -2.73 0.22; O -0.82 1.93 1.81; O -2.05 -0.88 -1.72; O 1.52 1.24 -2.07; O 1.02 -0.58 2.63; O 2.96 0.56 0.42; O 2.43 -1.60 -1.28; In -0.92 0.22 3.10; O -0.41 3.17 -0.65; O -2.16 -1.29 2.35"}, "cell's_gap_eV": {"r²SCAN": 1.27, "HSE06": 2.28, "DD-PBE0": 3.02, "HISS": 3.25, "HSE06, relaxed": 2.34}, "calculated_static_permittivity_in_the_correction": 15.0, "charges": [{"charge": "+2", "starting_structures": "28", "film's_change": {"furthest_move": "Ga by 1.07 Å", "move_over_0.5_Å": "1 Ga, 5 O and 3 In", "bonds_broken": "3 In–O and 1 Ga–O", "bonds_made": "5 In–O and 1 Ga–O"}, "atoms_within_3.5_Å_xyz": "In 0.01 -0.27 -2.16; In 1.57 -1.51 0.92; O 1.55 -1.46 -1.15; O -1.83 -0.89 -1.41; O 0.85 -0.35 2.39; In 1.67 2.11 -0.09; O -0.97 1.86 1.78; In -2.04 -1.76 0.54; O -0.12 -2.74 0.80; O 1.53 1.18 -2.11; O 2.95 0.44 0.26; O -0.16 3.14 -0.64; In -1.08 0.22 3.09", "formation_energy_eV": {"r²SCAN": 2.56, "HSE06": 2.61, "DD-PBE0": 3.28, "HISS": 3.68, "HSE06, relaxed": 2.64}, "of_which_the_images'_correction_in_r²SCAN_eV": 0.25, "a_lower_form_one_hop_away": {"hop": "the vacancy moves", "barrier_in_r²SCAN_eV": 0.77, "formation_energy_eV": {"r²SCAN": 1.54, "HSE06": 1.66, "DD-PBE0": 2.32, "HISS": 2.77, "HSE06, relaxed": 1.7}}}, {"charge": "+1", "starting_structures": "4, of which 4 gave electrons to the conduction band", "no_form": "r²SCAN found none here, and the hybrids weren't tried."}, {"charge": "0", "starting_structures": "33, of which 6 gave electrons to the conduction band", "trapped_electrons": {"of_the_highest_filled_level": "In with 4 O has 20% (and gains 0.60 e), In with 5 O has 7% (and gains 0.21 e), In with 5 O has 5% (and gains 0.16 e)", "closest_of_those_metals": "In–In at 3.07 Å, against 3.26 in the perfect film"}, "film's_change": {"furthest_move": "In by 0.41 Å"}, "atoms_within_3.5_Å_xyz": "In -0.03 -0.08 -1.74; In 1.73 -1.20 0.74; In 1.34 1.99 0.07; O 0.22 -2.61 0.21; O -0.86 1.86 1.73; O -2.05 -0.85 -1.54; O 0.95 -0.48 2.49; In -2.30 -1.50 0.44; O 1.63 1.28 -2.09; O 3.03 0.58 0.38; O 2.48 -1.60 -1.27; In -0.98 0.23 3.10; O -0.35 3.18 -0.66; O 0.21 -1.84 -2.91", "trapped_electrons'_Kohn–Sham_level_eV": {"r²SCAN": -0.09, "HSE06": -0.43, "DD-PBE0": -1.07, "HISS": -0.74, "HSE06, relaxed": -0.66}, "formation_energy_eV": {"r²SCAN": 3.41, "HSE06": 3.14, "DD-PBE0": 3.19, "HISS": 3.64, "HSE06, relaxed": 3.12}, "a_lower_form_one_hop_away": {"hop": "the vacancy moves", "barrier_in_r²SCAN_eV": 0.58, "formation_energy_eV": {"r²SCAN": 3.03, "HSE06": 2.8, "DD-PBE0": 2.82, "HISS": 3.23, "HSE06, relaxed": 2.79}}}], "level_(+2/0)_from_the_conduction_edge_eV": {"r²SCAN": 0.42, "HSE06": 0.26, "DD-PBE0": -0.04, "HISS": -0.02, "HSE06, relaxed": 0.24}, "that_level_with_the_lower_forms_one_hop_away_eV": {"r²SCAN": 0.74, "HSE06": 0.57, "DD-PBE0": 0.25, "HISS": 0.23, "HSE06, relaxed": 0.55}, "stable_charge_at_the_conduction_edge,_before_any_hop": {"r²SCAN": "+2", "HSE06": "+2", "DD-PBE0": "0", "HISS": "0", "HSE06, relaxed": "+2"}, "those_methods_agree_on_it": false, "notes": ["At charge +2, the film doesn't go back once the defect is undone, but in r²SCAN stays 0.20 eV over where it began.", "At charge 0, in r²SCAN, the highest filled level lies over the conduction edge or within 0.3 eV of it, so in a larger cell the band may take its electrons.", "At charge 0, r²SCAN's search found a way under 0.2 eV high on which it gives electrons to the conduction band.", "In DD-PBE0 and HISS, the other charge is the stable one after that hop."], "note_on_the_runs": "A run of rough relaxations has up to four, with the time of all and the steps of the longest.", "run_times": ["rough r²SCAN relaxations of a search, in our DFT code, 24 runs (179 to 180 atoms): 52 to 512 s each on 8 vCPUs (AMD EPYC, Intel Xeon).", "relaxations with a learned potential, and not DFT, 2 runs (179 atoms): 8 to 9 s each on one shared H100.", "rough r²SCAN relaxations of a search, in our DFT code, 11 runs (179 to 180 atoms): 139 to 2,172 s each on 4 vCPUs (AMD EPYC, Intel Xeon).", "r²SCAN relaxation and single point, in our DFT code, 3 runs (179 to 180 atoms): 194 to 341 s each on 8 vCPUs (AMD EPYC, Intel Xeon).", "single points in HSE06, DD-PBE0, HISS, with the search for lower states, in our DFT code, 2 runs (179 atoms): 44 s each on one H100.", "HSE06 relaxation and single point, in our DFT code, 2 runs (179 atoms): 25 to 26 s each on one H100.", "the molecule O₂ in each method, in our DFT code (2 atoms): 43 s on one H200.", "r²SCAN force constants by finite differences, in our DFT code (180 atoms): 294 s on 8 vCPUs (Intel Xeon).", "rough r²SCAN relaxations of a search, in our DFT code (180 atoms): 9 s on one H200.", "r²SCAN relaxation and single point, in our DFT code (180 atoms): 24 s on one H200.", "single points in HSE06, DD-PBE0, HISS, with the search for lower states, in our DFT code (180 atoms): 54 s on one H200.", "HSE06 relaxation and single point, in our DFT code (180 atoms): 24 s on one H200.", "single points in r²SCAN, HSE06, DD-PBE0, HISS, with the search for lower states, in our DFT code (180 atoms): 154 s on one H200.", "single points in HSE06, with the search for lower states, in our DFT code (180 atoms): 47 s on one H200."]}